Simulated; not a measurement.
{"formula": "ScAu2", "space_group": "I4/mmm", "property": "relaxed structure and ground state", "method": {"name": "vdW-DF-cx", "program": "VASP 6.6.1", "in_general": "The crystal is relaxed with density functional theory in VASP, a plane-wave PAW code, using vdW-DF-cx, a nonlocal van der Waals functional, with spin. DFT starts from a learned potential's guess (PET-MAD or PET-OMat) where that lies near the starting structure, and from the starting structure too where the guess goes far. A few collinear magnetic orders are tried wherever a moment survives, and the relaxation keeps the starting symmetry unless such an order lowers it. All this is at 0 K, for perfectly ordered crystals, without zero-point energy, spin–orbit coupling or a Hubbard U. VASP gives the energies, forces and stresses, and our own optimiser moves the atoms and the cell, with the stress corrected for the finite cutoff."}, "structure": {"cell": {"a": 3.512, "c": 8.717}, "sites": [["Sc", "2a", 0, 0, 0], ["Au", "4e", 0, 0, 0.3366]], "relaxed_in": "vdW-DF-cx", "starting_structure": "a calculated one from the Materials Project", "before_relaxation": {"space_group": "I4/mmm", "cell": {"a": 3.544, "c": 8.777}, "sites": [["Sc", "2a", 0, 0, 0], ["Au", "4e", 0, 0, 0.3369]]}}, "values": {"volume_Å3_per_atom": 17.92, "density_g_per_cm3": 13.56, "formation_energy_eV_per_atom": -0.865, "band_gap_eV": 0.0, "magnetic_order": "none"}, "notes_on_the_results": {"notes": ["Relaxed ScAu₂: space group I4/mmm, 3 atoms in the primitive cell, 17.92 Å³ per atom, 13.56 g/cm³", "Neighbours: Sc has 10 Au (8 at 2.86 and 2 at 2.93 Å) and 4 Sc at 3.51 Å. Au has 5 Au (1 at 2.85 and 4 at 2.91 Å) and 5 Sc (4 at 2.86 and 1 at 2.93 Å).", "Formation energy: −0.865 eV per atom, from hcp Sc (space group P6_3/mmc) and fcc Au (space group Fm-3m).", "Magnetism: no moments. No lower state came from starting with parallel spins.", "Band gap (vdW-DF-cx): none, so it is a metal. The density of states at the Fermi level, averaged over about 0.1 eV, is 0.36 per eV per atom."]}, "run_times": {"this_calculation": ["VASP, vdW-DF-cx single point, 3 runs (3 atoms, light settings): from 22 s (512 k-points) to 40 s (512 k-points, spin-polarised) on 16 vCPUs (AMD EPYC), summing to 91 s.", "The learned potential PET-OMat, finite-difference Hessian to precondition DFT's relaxation, 2 runs (3 atoms): 8 s each on 4 vCPUs (AMD EPYC).", "VASP, vdW-DF-cx relaxation, 2 runs (3 atoms): 71 s (400 k-points, 3 steps) and 2.6 min (2,025 k-points, 4 steps) on 16 vCPUs (AMD EPYC).", "VASP, vdW-DF-cx single point with band energies (3 atoms, 864 k-points, bands at 184 k-points): 42 s on 16 vCPUs (AMD EPYC).", "Together these used 97 vCPU-minutes."]}}